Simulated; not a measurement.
{"formula": "Zr6O", "space_group": "P-31m", "property": "optical response and colour of a metal", "method": {"name": "r²SCAN", "program": "dft", "known_error": "In our tests on 21 metals, its reflectance near 633 nm missed the measured one by 4 percentage points in the median, but by 19 to 28 in copper, TiN and AuAl₂, and in an earlier test by 38 in VN."}, "notes": ["The spectrum is that of independent particles, without local fields or spin–orbit coupling. The free electrons' damping isn't calculated, but taken as 0.1 eV. The transitions between bands are smeared by 0.1 eV, and their lifetimes, which would smooth peaks and dips, are left out.", "A reflectance is a flat surface's at normal incidence, and the colour is that of its mirror reflection in daylight. They and ε are means over polarisations. The film is free-standing and has that mean ε, and the sunlight is AM1.5G. The sphere is far smaller than the wavelength, and a value for a range is a mean over photon energy.", "The lowest plasmon is taken as the first energy at which ε₁ rises through zero with an ε₂ under 2, or under 5 if that zero is sharp. The strongest peak of energy loss can lie far higher. Over 8 eV ε₁ often grazes zero, so the plasmon can be many eV wide, and another zero could have counted. Its energy hasn't been tested against measurement."], "caution": "The crystal's structure or ground state is in some doubt; see the notes after the results.", "values": {"unscreened_plasma_energy_of_free_electrons_eV": 2.87, "least_unscreened_plasma_energy_over_polarisations_eV": 2.37, "polarisation_of_plasmon_and_onset": "along c", "lowest_plasmon_eV": 9.42, "interband_onset_eV": null, "reflectance_percent": {"450 nm": 57, "550 nm": 58, "633 nm": 60, "650 nm": 60}, "permittivity_at_633_nm": {"ε1": -1.7, "ε2": 27}, "interband_ε2": {"0.5 eV": 51, "0.75 eV": 47, "1 eV": 37, "1.25 eV": 34, "1.5 eV": 34, "2 eV": 26, "3 eV": 15, "5 eV": 8.1}, "plasmonic_quality_−ε1/ε2_at_633_nm": 0.06, "colour_CIELAB": {"L*": 81, "a*": 0, "b*": 1, "C*": 1}, "sunlight_absorbed_by_an_opaque_piece_percent": 41, "daylight_through_a_10_nm_film_percent": 18, "width_of_hyperbolic_range_eV": 0.0, "absorption_of_a_small_sphere_in_water_um2_per_um3": {"400 to 700 nm": 13, "700 to 1350 nm": 3.9}, "mean_interband_ε2_from_800_to_2500_nm": 40}, "structure": {"cell": {"a": 5.649, "c": 5.183}, "sites": [["Zr", "6k", 0.3303, 0, 0.2535], ["O", "1a", 0, 0, 0]], "relaxed_in": "r²SCAN", "starting_structure": "a calculated one, made by putting other elements into a structure from the Materials Project or the Crystallography Open Database and relaxing it with the learned potential PET-OMat"}, "ground_state": {"method": "r²SCAN", "program": "dft", "energy_above_hull_meV_per_atom": 15, "magnetic_order": "none"}, "notes_on_the_results": {"notes": ["The free electrons' plasma energy is 2.87 eV (2.4 across c and 3.7 along c). The plasmon is given for light polarised along c, where the crystal conducts best. That polarisation's ε₁ first rises through zero at 0.40 eV, but with an ε₂ of 78 that is too damped to count as a plasmon. The lowest zero that is sharp, or has little loss, is the plasmon at 9.42 eV.", "For light polarised along c, the ε₂ of the transitions between bands is already over 1 at 0.3 eV, the lowest energy that is looked at, so no onset is given. A clear window, in which it stays under 1 just above the plasmon, is looked for only where the plasmon lies under 5 eV.", "At 633 nm, by axis, ε is 1.9 + 26i across c and −8.9 + 29i along c. Depending on the polarisation, it reflects 57% across c and 65% along c, a contrast of 8 points.", "The absorption of a small sphere of it in water has no strong, clear peak between 0.5 and 5 eV, but rises to 66 μm² per μm³ by 5 eV. The sphere's plasmon needs ε₁ near −3.5 and a small ε₂.", "From 1.44 eV to 2.29 eV, ε₁ is negative for one polarisation and positive for another, and that is the widest of several such stretches. But to count as hyperbolic it has to be larger in size than ε₂ in both, and no such range is 0.05 eV wide. Within that stretch it comes nearest at 1.63 eV, where ε is 6.6 + 30i across c and −7.6 + 34i along c.", "The remaining notes are on the crystal's structure and ground state.", "The crystal lies 15 meV per atom above another structure of this formula, one built by analogy with a form of Ti₆O, in space group P-31c."]}, "run_times": {"this_property": ["r²SCAN single point with independent-particle optics (7 atoms, 576 k-points, 72 empty bands): 41 min on 4 vCPUs (Intel Xeon)."]}}